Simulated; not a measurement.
{"formula": "MnPdAuIn", "space_group": "F-43m", "property": "magnetic ground state among collinear orders", "method": {"name": "r²SCAN", "program": "dft", "known_error": "On metals of V to Ni other than oxides and halides in our tests, it told rightly whether a magnet has a net moment or is an antiferromagnet in 82 of 96, made strong magnets' net moments 14% too large on average, and gave moments to 13 of 22 that have no magnetic order. Its competing phases and elements may have used any of our builds. Put on one zero, their energies agreed within 0.13 meV per atom in nine of ten, but about one magnetic run in fifty ended in another state."}, "notes": ["The moments are spins alone, and a site's is that within a sphere whose radius is about 0.4 of its atom's shortest bond.", "The values with spin–orbit coupling rest on a further run, with no atom moved and the spins started along c. All the others leave it out.", "Moments that are too large can reverse the polarisation's sign, as they do in iron.", "In our tests r²SCAN made most magnetic metals' net moments too large, a few by over half. A weak moment can be several times too large, and even a large one may not be real."], "caution": "Some of these results are doubtful; see the notes after them.", "values": {"magnetic_order": "ferromagnetic", "kind_of_order_is_decided_in_this_method": true, "net_moment_μB_per_formula_unit": 4.4, "magnetisation_T": 0.75, "site_moments_μB": {"Mn": 4.26, "Pd": 0.08, "Au": 0.04}, "spin_polarisation_at_fermi_level_percent": -17, "with_spin_orbit": {"sizes_of_spin_moments_μB": {"Mn": 4.26}, "net_spin_moment_μB_per_formula_unit": 4.42}, "without_it_on_the_same_k_points": {"sizes_of_spin_moments_μB": {"Mn": 4.27}, "net_spin_moment_μB_per_formula_unit": 4.44}, "list_of_orders": [{"order": "parallel spins", "energy_meV_per_magnetic_atom": 0}, {"order": "spins opposed in 1/4 of the Mn–Mn pairs at 4.59 Å and half at 6.49 Å", "energy_meV_per_magnetic_atom": 3.3}, {"order": "spins opposed in 2/3 of the Mn–Mn pairs at 4.59 Å and 1/3 at 6.49 Å", "energy_meV_per_magnetic_atom": 28}, {"order": "spins opposed in half of the Mn–Mn pairs at 4.59 Å and all at 6.49 Å", "energy_meV_per_magnetic_atom": 30}]}, "structure": {"cell": {"a": 6.485}, "sites": [["Mn", "4a", 0, 0, 0], ["Pd", "4c", 0.25, 0.25, 0.25], ["Au", "4d", 0.75, 0.75, 0.75], ["In", "4b", 0.5, 0.5, 0.5]], "relaxed_in": "r²SCAN", "starting_structure": "a calculated one from the Alexandria database"}, "ground_state": {"method": "r²SCAN", "program": "dft", "energy_above_hull_meV_per_atom": 49}, "notes_on_the_results": {"notes": ["By their coarse meshes of k-points, the list's energies can be several meV off.", "The polarisation is averaged over about 0.1 eV, and is negative since it favours the minority spin.", "This is the lowest state found from five collinear starts. The list's distances and energies, per Mn, are from rougher runs with fewer k-points, on the structure relaxed from parallel spins. With the two compared states relaxed and with the full k-points, the best other state of short period (spins opposed in half of the pairs at 4.59 Å and all at 6.49 Å) lies 24 meV per Mn higher. An order that turns over less often, as with two layers up and two down, or unevenly, as with one spin in four, lies closer to parallel spins, at +10.6 meV per Mn with the full k-points, but isn't counted as the best other state. The list leaves out further states, from +38 up."]}}